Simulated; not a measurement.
{"formula": "CuCdGaS3", "space_group": "Cm", "property": "point defect", "of": {"defect": "In on Cd's site"}, "method": {"name": "HSE06 supercell at one k-point, with the atoms held where r²SCAN left them after a search in PBEsol, and corrected for its size", "program": "VASP 6.6.1, with our DFT code for the band gap and the permittivities, and pydefect 0.10.1 for the correction", "known_error": "Twenty donors' levels were 0.13 eV from measured ones on average, but the eight deeper than 0.1 eV were 0.3 off and the worst 1.2."}, "notes": ["Charges from +1 to −1 were calculated, in a supercell of 48 atoms whose images lie 9.5 Å apart. There, at one mean-value k-point, away from Γ, VASP relaxed twelve defect structures with PBEsol, and then, with r²SCAN, the best at each charge that the defect held. A relaxation stops, often at its first step in the second functional, once it is predicted to gain under 4 meV more in the first or 8 meV in the second, and that gain is counted. One that runs out of steps may have up to 50 meV left. The size correction (after Kumagai and Oba) uses a static permittivity of 9.8 to 11.1 by axis.", "Only the nearest neighbours are listed, so longer bonds may be left out.", "A shallow level's depth isn't the hybrid's own, since the model takes its mass and permittivity from the study in r²SCAN.", "The remaining notes are on the crystal's structure and ground state.", "r²SCAN puts Cu's and Ag's filled d levels too high, so such a compound's gap is typically 0.6 to 1.1 eV too narrow, and can close."], "values": {"host_band_gap_eV": 1.42, "stable_charges": [1, 0], "transition_levels": [{"charges": "+1/0", "above_valence_band_eV": 1.39, "below_conduction_band_eV": 0.02, "kind": "shallow donor"}]}, "structure": {"cell": {"a": 12.859, "b": 3.847, "c": 5.548, "beta": 115.39}, "sites": [["Cu", "2a", 0, 0, 0], ["Cd", "2a", 0.3315, 0, 0.3166], ["Ga", "2a", 0.6579, 0, 0.6318], ["S", "2a", 0.1497, 0, 0.87], ["S", "2a", 0.5075, 0, 0.2279], ["S", "2a", 0.8307, 0, 0.6121]], "relaxed_in": "r²SCAN", "starting_structure": "a calculated one, made by putting other elements into a structure from the Materials Project or the Crystallography Open Database and relaxing it with the learned potential PET-OMat"}, "ground_state": {"method": "r²SCAN", "program": "our DFT code", "energy_above_hull_meV_per_atom": 28, "magnetic_order": "none"}, "notes_on_the_results": {"notes": ["VASP then ran HSE06 on two of the defect's structures and on the perfect cell, with the atoms held. Those are the states that were stable in r²SCAN or might become so, and the hybrid hasn't tested any other charge. The valence-band top is the perfect cell's highest level, moved by r²SCAN's step from its k-point to the true top, and the gap of 1.4 eV is HSE06's by our DFT code.", "As the Fermi level rises through the gap, the defect's charge goes from +1 to 0. (+1/0) is shallow: no deeper state of its electron was found, and a hydrogen-like model with a calculated band mass of 0.16 free-electron masses binds it by roughly 0.021 eV. No negative state was found to be stable in the gap.", "Counting from the valence-band top, the study from r²SCAN's energies, in the same gap, has (+1/0) shallow, about 0.021 eV from the conduction-band bottom by a hydrogen-like model.", "At a charge of +1, it has 4 S at 2.49 to 2.54 Å, where Cd had 4 S at 2.51 to 2.58 Å."]}, "run_times": {"this_property": ["Our DFT code, r²SCAN single point (6 atoms, 64 k-points): 9 s on 4 vCPUs (AMD EPYC).", "Our DFT code, HSE06 single point with band energies (6 atoms, 135 k-points, bands at 1 k-point): 70 s on 16 vCPUs (AMD EPYC).", "Our DFT code, r²SCAN single point with band energies (6 atoms, 144 k-points, bands at 4 k-points): 10 s on 4 vCPUs (AMD EPYC).", "Our DFT code, r²SCAN DFPT Γ-point phonons, permittivity and Born charges with their ground state (6 atoms, 320 k-points, further k-points of its own for the field's response): 63 s on 16 vCPUs (AMD EPYC).", "pydefect, finite-size charge corrections, 18 runs: 2 to 4 s each on 4 vCPUs, summing to 49 s.", "Its runs, timed or not, include those on the perfect crystal, and the semilocal search for the defect's structures."]}}